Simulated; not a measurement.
{"formula": "C12H11N3", "space_group": "P2_1", "property": "band gap", "method": {"name": "HSE06, without phonons or spin–orbit coupling, but for the values that name the coupling", "program": "dft", "known_error": ""}, "notes": ["Coordinates of k are in the reciprocal axes of the conventional cell."], "values": {"band_gap_eV": 3.25, "gap_type": "indirect, but nearly direct", "valence_top_at": "zone-boundary point k = (0.5, 0, 0)", "conduction_bottom_at": "Γ", "least_direct_gap_eV": 3.27, "least_direct_gap_at": "Γ", "band_gap_with_spin_orbit_eV": 3.25}, "structure": {"cell": {"a": 9.625, "b": 5.086, "c": 11.063, "beta": 116.44}, "sites": [["C", "2a", 0.1234, -0.0104, 0.1821], ["C", "2a", 0.1392, 0.8561, 0.6857], ["C", "2a", 0.1445, 0.9634, 0.0662], ["C", "2a", 0.1479, 0.8967, 0.565], ["C", "2a", 0.2032, 0.1861, 0.2751], ["C", "2a", 0.2261, 0.6585, 0.7734], ["C", "2a", 0.2445, 0.1298, 0.0434], ["C", "2a", 0.2446, 0.7372, 0.533], ["C", "2a", 0.3042, 0.3534, 0.2543], ["C", "2a", 0.3253, 0.3242, 0.138], ["C", "2a", 0.3244, 0.5, 0.7419], ["C", "2a", 0.3322, 0.5401, 0.6198], ["H", "2a", 0.0447, 0.8593, 0.1991], ["H", "2a", 0.0637, 0.9785, 0.7112], ["H", "2a", 0.0789, 1.0499, 0.4966], ["H", "2a", 0.0817, 0.8127, -0.0072], ["H", "2a", 0.187, 0.2108, 0.3653], ["H", "2a", 0.2183, 0.6249, 0.867], ["H", "2a", 0.2521, 0.7678, 0.439], ["H", "2a", 0.2628, 0.1099, 0.954], ["H", "2a", 0.367, 0.5052, 0.3264], ["H", "2a", 0.4081, 0.4178, 0.5952], ["H", "2a", 0.4407, 0.4514, 0.0269], ["N", "2a", 0.4111, 0.3092, 0.8384], ["N", "2a", 0.426, 0.4857, 0.1122], ["N", "2a", 0.4949, 0.1697, 0.8016]], "relaxed_in": "r²SCAN+rVV10", "starting_structure": "a measured one from the Crystallography Open Database"}, "ground_state": {"method": "r²SCAN+rVV10", "program": "dft", "energy_above_hull_meV_per_atom": 244, "band_gap_eV": 2.51, "magnetic_order": "none"}, "notes_on_the_results": {"notes": ["Spin–orbit coupling doesn't change the gap in r²SCAN on this structure, and so is taken not to change HSE06's.", "The remaining notes are on the crystal's structure and ground state.", "Its volume ends 7% smaller than in the measured structure from which it began. The calculation leaves out thermal and zero-point expansion."]}, "run_times": {"this_property": ["HSE06 single point with band energies (52 atoms, 30 k-points, bands at 8 k-points): 38 s on 32 vCPUs (AMD EPYC).", "r²SCAN single point, 2 runs (52 atoms): 10 s (24 k-points) and 23 s (96 k-points) on 16 vCPUs (AMD EPYC).", "r²SCAN single point with band energies, 2 runs (52 atoms, 24 k-points): 18 s (bands at 57 k-points) and 21 s (bands at 38 k-points) on 16 vCPUs.", "r²SCAN+SOC single point with band energies (52 atoms, 24 k-points, with a search for the band edges over many further k-points): 1.7 min on 16 vCPUs (AMD EPYC).", "Together these used 67 vCPU-minutes.", "Of these, the runs added for a study of the band edges with spin–orbit coupling (methods run: r²SCAN, r²SCAN+SOC) used 46 vCPU-minutes.", "A calculation may also rest on runs that weren't added for it."]}}